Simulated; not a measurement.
{"formula": "LiCa2AtO6", "space_group": "R-3", "property": "refractive index and optical absorption", "method": {"name": "r²SCAN by independent particles, moved to HSE06's gap, without excitons, local fields, phonons or spin–orbit coupling", "program": "dft", "known_error": "In our tests on 54 crystals with direct gaps over 1.2 eV, it missed the refractive index measured below the gap by 3% on average, while Abbe numbers were about a quarter too high, and absorption near the edge was often only half the measured."}, "notes": ["If p, d or f levels of At form a band edge, spin–orbit coupling mixes them, which can brighten a weak or forbidden transition, though not one that parity forbids, and can shrink the spread between polarisations.", "The onsets share the error of HSE06's gap. In our tests on 150 semiconductors to which it gave 1 to 4 eV, HSE06 missed the measured gap by 0.3 eV on average, and was up to about 1 eV too narrow in ionic ones.", "The remaining notes are on the crystal's structure and ground state.", "Nearly all the compounds of At from which the hull is built are copies of like elements' compounds, so a missing competing phase is likelier than usual.", "Spin–orbit coupling, left out unless a result names it, is strong in At. In our r²SCAN tests it raised four astatides' formation energies by 0.2 eV per At atom, lowered KAtF₄'s by as much, and narrowed the astatides' gaps by up to 0.9 eV.", "The gap in r²SCAN is typically 20 to 30% too narrow, by our tests."], "values": {"refractive_index_at_long_wavelengths": 1.97, "electronic_permittivity": 3.9, "refractive_index_at_589_nm": 2.04, "refractive_index_at_589_nm_by_polarisation": {"across c": 2.03, "along c": 2.07}, "birefringence_at_long_wavelengths": 0.02, "birefringence_at_589_nm": 0.036, "abbe_number": 17, "onset_of_direct_absorption_at_1_per_μm_eV": 3.46, "onset_above_band_gap_eV": 0.35, "onset_of_direct_absorption_at_10_per_μm_eV": 3.73, "direct_absorption_at_589_nm_per_μm": 0, "efficiency_of_an_ideal_solar_cell_0.5_μm_thick_by_direct_absorption_percent": 1.5}, "structure": {"cell": {"a": 5.668, "c": 13.551}, "sites": [["Li", "3a", 0, 0, 0], ["Ca", "6c", 0, 0, 0.2575], ["At", "3b", 0, 0, 0.5], ["O", "18f", 0.0211, 0.4196, 0.2514]], "relaxed_in": "r²SCAN", "starting_structure": "a guess, made by putting other elements into another crystal's structure, with its cell estimated from like compounds, by learned potentials and a fit to DFT's volumes"}, "ground_state": {"method": "r²SCAN", "program": "dft", "energy_above_hull_meV_per_atom": 39, "magnetic_order": "none"}, "notes_on_the_results": {"notes": ["Every transition is moved up by 1.05 eV, which makes the least direct gap 3.32 eV, as in HSE06. The band gap in HSE06 is 3.11 eV, and without phonons nothing is absorbed between the two.", "The transition across r²SCAN's least direct gap, at Γ, is forbidden or nearly so: its Kane energy 2|p|²/m is under 0.01 eV. The first transition at that point whose mean Kane energy is 1 eV or more lies 0.20 eV higher.", "Some polarisation reaches 1 per μm at 3.38 eV, and at 3.49 eV all of them do, a spread of 0.11 eV. By axis, it is first reached at 3.49 eV across c and 3.38 eV along c.", "Up to 10 eV, the mean ε₂, smoothed by 0.1 eV, has peaks of 3.5 at 4.4 eV and 11 at 8.7 eV.", "Sunlight (AM1.5G) offers 1.3 mA/cm² above the band gap of 3.11 eV, of which a film 500 nm thick on a mirror, with no reflection at its front, absorbs 0.6 by direct transitions. With only the radiative loss of a perfect absorber with that gap, a film's efficiency would be 1.5%.", "Spin–orbit coupling, which is left out, widens the band gap by 0.05 eV, but hardly changes the least direct one."]}, "run_times": {"this_property": ["HSE06 single point (10 atoms, 4×4×4 k-mesh): 17 s on 16 vCPUs (Intel Xeon).", "r²SCAN single point with independent-particle optics, 2 runs (10 atoms, 5×5×5 k-mesh): 17 s (1 k-point for the optics, 25 empty bands) and 4.1 min (39 empty bands, k·p interpolation between the k-points) on 4 vCPUs (Intel Xeon).", "Together these used 22 vCPU-minutes."]}}